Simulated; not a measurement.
{"title": "Selective deposition: the packing of a layer of aniline on amorphous TiO₂ with 4.1 OH per nm²", "series": [{"series": "Selective deposition: a layer of aniline on each surface", "what_changes": "the surface"}, {"series": "Selective deposition: a layer of each inhibitor on amorphous TiO₂ with 4.1 OH per nm²", "what_changes": "the inhibitor"}], "layer": "a layer of C₆H₆N from aniline, held by N–Ti bonds, in place of some of the face's OH", "equation": "aniline + OH* → C₆H₆N* + H₂O", "notation": "A star marks what is bound to the surface.", "method": {"slab": "The slab is a free film of fixed area, which a learned potential quenched from the melt and r²SCAN+rVV10 relaxed. Its lower part is held, and its back is bare. r²SCAN+rVV10 chose the places of three split water molecules on top, and found none of the potential's annealed forms lower. For this record DFT relaxed all but the 47 held atoms of the slab's 117 (Ti₃₆H₆O₇₅), in a periodic cell of 13.00 by 13.00 Å at 120° (1.46 nm²) that is 30 Å high.", "dft": "Plane-wave PAW DFT, with a cutoff of 540 eV (around which the plane waves fade out), the Γ point alone, Gaussian smearing of 0.01 eV and a dipole correction. Each gas is one molecule in a box, at the same cutoff. Structures were converged on r²SCAN+rVV10's own forces, nearly always to 0.04 eV/Å, and to 0.1 unless a doubt says otherwise, by our optimiser, in which a learned potential only chooses the next point. Each energy is then a single point with a search for lower electronic states, magnetic ones included. The values in HSE06-D3(BJ), optB88-vdW and rev-vdW-DF2 are such single points on r²SCAN+rVV10's structures, and not those methods' own minima or saddles.", "form": "Its form is the product of a first reaction on the clean face: condensation of its N–H with the face's O–H group. Our rule on r²SCAN+rVV10's rates picked it as the likeliest to last, of the forms that were calculated.", "search": "Molecules were added one at a time, from 405 starts in all, which the potential PET-MAD (PET-MAD-S 1.6, learned from r²SCAN without spin), with D3(BJ) added, relaxed and ranked. In that search each took the lowest site that was left, and the earlier ones kept theirs, though DFT may have preferred other sites at each coverage. The best were also annealed from 450 K with a second learned potential. At each listed coverage DFT took a few steps from the best few of each search, and relaxed the lowest. A lower packing may exist.", "lower_forms": "In r²SCAN+rVV10, the search for a precursor's reactions on this layer found the cell with 4 molecules 0.06 eV lower and the layer with a hole 0.13 eV lower. DFT relaxed each such form, in which molecules or protons have moved. The energies below are the lowest forms', but the structures, their other properties and the run times are the first search's."}, "known_errors": ["This method's transition states missed our check against measurements: r²SCAN+rVV10 put 18 of 19, mostly of small molecules on silicon and metals, lower against the gas than experiments do, and was off by 0.38 eV on average (76% of their mean size, or 3.7 decades in a rate at 250 °C), and rev-vdW-DF2 by 0.30 eV (59%). A second check judged r²SCAN+rVV10's mean errors by pass marks that we fixed beforehand. Its measurements are mostly of small molecules, and its desorptions mostly of weakly bound ones, near 200 K. The 55 free-energy barriers to desorption from metals were 22% off, mostly too high, which passes, but is no better than guessing one value for all (rev-vdW-DF2 was 30% off, mostly too low, and misses). Without Au and Ag r²SCAN+rVV10's error is 32%, which would miss. The 31 on bare oxides and graphite were 18% off, which passes (rev-vdW-DF2 was 29% off, and misses). The 20 prefactors of desorption were 1.5 decades off, mostly too high, which only just passes, but is no better than guessing one value for all. The 16 free-energy barriers to a first reaction on metals were 26% off, mostly too low, which misses (rev-vdW-DF2 was 26% off, mostly too low, and misses). The 14 free-energy barriers to a layer's decomposition on metals were 51% off, mostly too high, which misses, and is no better than guessing one value for all (rev-vdW-DF2 was 50% off, and misses). The worst was four times too high, in a perfect layer that left its fragments no free site, and 3 more layers gave no value. The 10 chances that a precursor reacts at a collision were 4.2 decades off, too high in 8, which misses, and is no better than guessing one value for all (rev-vdW-DF2 was 4.0 decades off, too high in 8, and misses). About half of those references are our estimates from the dose that saturates a face, whereas the calculation is for its best site. The 12 chances that H₂ or CH₄ reacts at a collision with a metal were 1.6 decades off, too high in 12, which passes (rev-vdW-DF2 was 1.0 decades off, too high in 10, and passes). The 43 full layers' densities were 27% off, which misses. On metals the outcome was right for 42 of 43 molecules that react on heating, and 18 of 27 that leave whole, which misses. Another 5 of its slowest cases hadn't ended. No rate was checked for a precursor of Mo, Ru or Hf, on a native oxide, or for any precursor on a layer.", "Of 30 random early layers that were searched again, twice as hard and from another seed, 28 (nine on conductors) were compared in r²SCAN+rVV10, as the other two had since been given another form. The full layer's count changed in 10 (36%), by one molecule in seven and by two in three, so its density is rough. At the same coverage the mean energy of adding moved by 0.05 eV on average (4% of its mean size), either way. The first molecule's moved by over 0.1 eV in five, and by 0.69 eV (32%) at most.", "This is one patch of 1.5 nm² of one glass, whose sites differ from each other and from other patches'. It has a hollow about 5 Å deep. In r²SCAN+rVV10 its three water molecules gain 1.35, 1.05 and 0.44 eV in turn, so the last is too weakly bound to stay even in moist air, and the second would probably desorb in a hot, dry reactor.", "Every molecule takes one form, that of the first on the clean face, and counts only if it lies about as close to the face as that. Later reactions, such as further bonds to the face or cross-links, are left out, as are the barriers to adding each molecule. The cell holds a whole number of molecules, so the density comes in steps of 0.68 per nm². A real layer has disorder and gaps that so small a cell can't show.", "Energies are electronic ones, extrapolated to no smearing, with no zero-point, thermal or entropy terms and no spin–orbit coupling. They hold for this slab and coverage, and the slab's size wasn't varied for this case.", "These are calculated steps on ideal slabs, and no forecast of whether or where a film grows, even where the methods agree. A rule that we built on such steps called 22 of 50 published cases of selective deposition rightly (44%), where always saying “no selectivity” gets 25."], "coverages": {"about": "An energy of adding is the equation's, for each molecule that was added since the row before, and is negative where that is favourable. Heights are those of each molecule's top atom above the clean face's four highest heavy atoms. The hidden share and the widest opening (a circle's diameter) are of the molecules' van der Waals spheres, seen from straight above. The spacing is the mean distance to the nearest molecule's foot. Charges are Bader's, for each molecule's largest fragment. All but the energies are r²SCAN+rVV10's.", "in_order": [{"molecules": 0, "per_nm2": 0.0, "protons_on_the_face": {"O–H": 6}, "dipole_e_Å": 0.3, "levels_from_the_vacuum_eV": {"highest_filled": -7.82, "lowest_empty": -4.6}}, {"molecules": 1, "per_nm2": 0.7, "energy_of_adding_eV": {"r²SCAN+rVV10": 0.05, "rev-vdW-DF2": 0.08, "optB88-vdW": -0.09, "HSE06-D3(BJ)": -0.2}, "bonds_to_the_face": {"N–Ti": {"for_each_molecule": 1.0, "mean_Å": 1.93}}, "heights_Å": [0.7], "spacing_Å": 13.0, "hidden_share": 0.27, "widest_opening_Å": 7.6, "charge_e": -0.42, "protons_on_the_face": {"O–H": 5}, "dipole_e_Å": 0.32, "levels_from_the_vacuum_eV": {"highest_filled": -5.87, "lowest_empty": -4.6}}, {"molecules": 2, "per_nm2": 1.4, "bonds_to_the_face": {"N–Ti": {"for_each_molecule": 1.0, "mean_Å": 1.93}}, "heights_Å": [1.1, 1.2], "spacing_Å": 6.4, "hidden_share": 0.52, "widest_opening_Å": 6.2, "charge_e": -0.45, "protons_on_the_face": {"O–H": 4}, "dipole_e_Å": 0.43, "levels_from_the_vacuum_eV": {"highest_filled": -5.71, "lowest_empty": -4.46}}, {"molecules": 3, "per_nm2": 2.0, "bonds_to_the_face": {"N–Ti": {"for_each_molecule": 1.3, "mean_Å": 2.04}}, "hydrogen_bonds": {"its N–H to the face's O": {"for_each_molecule": 0.3, "mean_Å": 2.09}}, "heights_Å": [1.2, 1.2, 4.5], "spacing_Å": 5.0, "hidden_share": 0.67, "widest_opening_Å": 4.9, "charge_e": -0.47, "protons_on_the_face": {"O–H": 3}, "dipole_e_Å": 0.68, "levels_from_the_vacuum_eV": {"highest_filled": -5.46, "lowest_empty": -4.15}}, {"molecules": 4, "per_nm2": 2.7, "is": "the full layer", "bonds_to_the_face": {"N–Ti": {"for_each_molecule": 1.2, "mean_Å": 2.01}}, "hydrogen_bonds": {"its N–H to the face's O": {"for_each_molecule": 0.2, "mean_Å": 1.9}}, "heights_Å": [2.4, 3.8, 4.3, 4.5], "spacing_Å": 3.8, "hidden_share": 0.73, "widest_opening_Å": 3.9, "charge_e": -0.46, "protons_on_the_face": {"O–H": 2}, "dipole_e_Å": 0.79, "levels_from_the_vacuum_eV": {"highest_filled": -5.13, "lowest_empty": -3.99}}, {"molecules": 5, "per_nm2": 3.4, "is": "one more than the full layer", "bonds_to_the_face": {"N–Ti": {"for_each_molecule": 1.2, "mean_Å": 1.98}, "C–Ti": {"for_each_molecule": 0.2, "mean_Å": 2.64}}, "hydrogen_bonds": {"its N–H to the face's O": {"for_each_molecule": 0.2, "mean_Å": 1.91}}, "heights_Å": [3.3, 3.7, 4.2, 4.5, 5.3], "spacing_Å": 3.6, "hidden_share": 0.83, "widest_opening_Å": 1.9, "charge_e": -0.45, "protons_on_the_face": {"O–H": 1}, "dipole_e_Å": 1.06, "levels_from_the_vacuum_eV": {"highest_filled": -4.76, "lowest_empty": -3.64}}]}, "full_layer": {"criterion": "By our own criterion the layer is full once further molecules would each gain over 0.5 eV less than the first, on average. That is the least limit that we use.", "molecules": 4, "per_nm2": 2.7, "count_by_each_method_among_the_listed_coverages": {"r²SCAN+rVV10": 4, "rev-vdW-DF2": 4, "optB88-vdW": 4, "HSE06-D3(BJ)": 4}}, "values": [{"quantity": "the energy of adding the first molecule", "eV": {"r²SCAN+rVV10": 0.05, "rev-vdW-DF2": 0.08, "optB88-vdW": -0.09, "HSE06-D3(BJ)": -0.2}, "agreement": "The slab's 4 methods with dispersion disagree on the sign, and span 0.28 eV, or 560% of r²SCAN+rVV10's value."}, {"quantity": "the mean energy of adding a molecule, up to the full layer", "eV": {"r²SCAN+rVV10": 0.3, "rev-vdW-DF2": 0.31, "optB88-vdW": 0.17, "HSE06-D3(BJ)": 0.11}, "agreement": "The slab's 4 methods with dispersion agree on the sign, and span 0.20 eV, or 67% of r²SCAN+rVV10's value."}], "structure": {"about": "The full layer as r²SCAN+rVV10 relaxed it, in Å, without the hydrogens on carbon. The vacuum lies along +z.", "cell_in_the_plane": [[13.0, 0.0], [-6.5, 11.26]], "molecules": ["N -0.84 8.85 17.11; C -1.84 8.45 17.98; C -1.56 8.19 19.33; C -2.54 7.72 20.19; C -3.83 7.49 19.72; C -4.13 7.76 18.39; C -3.16 8.25 17.53; H -0.04 9.21 17.62", "N 4.73 6.46 17.70; C 3.54 6.02 18.29; C 3.56 5.11 19.35; C 2.37 4.67 19.92; C 1.14 5.11 19.43; C 1.12 6.01 18.36; C 2.30 6.47 17.80; H 5.53 5.92 18.02", "N 9.74 0.38 17.08; C 9.14 -0.12 18.27; C 9.89 -0.91 19.15; C 9.31 -1.42 20.30; C 7.97 -1.17 20.59; C 7.22 -0.40 19.72; C 7.79 0.13 18.56; H 10.75 0.39 17.18", "N 5.90 11.01 15.77; C 6.85 11.56 16.63; C 7.32 10.79 17.71; C 8.28 11.30 18.56; C 8.78 12.59 18.38; C 8.31 13.36 17.32; C 7.35 12.85 16.45; H 5.54 10.13 16.17"], "atoms_of_the_face_that_they_are_bonded_to": "Ti 2.71 10.07 15.64; Ti 9.03 1.91 15.83; Ti 4.99 7.48 16.10; Ti 5.44 10.81 13.95; Ti -0.34 8.23 15.33"}, "notes_on_the_results": {"doubts": ["At 200 °C, with the inhibitor at 100 Pa and what it gives off at 0.1 Pa, this layer's free energy is about 0.9 eV a cell above that of a layer of 1 molecule, by r²SCAN+rVV10 and a lone molecule's thermal terms. So it would fill only with more of the inhibitor, or less of that gas."]}, "run_times": ["search for a layer's packing with the learned potential PET-MAD and D3(BJ), 6 runs (130 to 195 atoms): 509 to 956 s each on 32 vCPUs (AMD EPYC).", "r²SCAN+rVV10 relaxation, with the learned potential PET-MAD choosing the steps, 3 runs (117 to 150 atoms): 31 to 133 s each on 16 vCPUs (AMD EPYC).", "r²SCAN+rVV10 single point, with a search for lower electronic states, 9 runs (117 to 183 atoms): 110 to 368 s each on 16 vCPUs (AMD EPYC).", "anneals by molecular dynamics, and relaxations with a learned potential, and not DFT, 6 runs (128 to 183 atoms): 48 to 100 s each on one shared H100.", "r²SCAN+rVV10 start of a relaxation, with the learned potential PET-MAD choosing the steps, 30 runs (128 to 183 atoms): 78 to 259 s each on 16 vCPUs (AMD EPYC).", "r²SCAN+rVV10 relaxation of a molecule in the DFT code, with the learned potential PET-MAD choosing the steps, 2 runs (3 to 14 atoms): 20 to 30 s each on 8 vCPUs (AMD EPYC).", "r²SCAN+rVV10 single point of a molecule in the DFT code, with a search for lower electronic states, 2 runs (3 to 14 atoms): 31 to 36 s each on 8 vCPUs (AMD EPYC).", "search for a layer's weakest molecule with the learned potential PET-MAD and D3(BJ) (169 atoms): 199 s on 16 vCPUs (AMD EPYC).", "rev-vdW-DF2 single point, with a search for lower electronic states, 7 runs (117 to 172 atoms): 77 to 110 s each on 16 vCPUs (AMD EPYC, Intel Xeon).", "optB88-vdW single point, with a search for lower electronic states, 7 runs (117 to 172 atoms): 57 to 103 s each on 16 vCPUs (AMD EPYC, Intel Xeon).", "HSE06-D3(BJ) single point, with a search for lower electronic states, 5 runs (117 to 172 atoms): 19 to 35 s each on one H200.", "HSE06-D3(BJ) single point, with a search for lower electronic states, 2 runs (128 to 161 atoms): 23 s each on one H100.", "rev-vdW-DF2 single point of a molecule in the DFT code, with a search for lower electronic states, 2 runs (3 to 14 atoms): 19 to 20 s each on 8 vCPUs (AMD EPYC).", "optB88-vdW single point of a molecule in the DFT code, with a search for lower electronic states, 2 runs (3 to 14 atoms): 19 to 20 s each on 8 vCPUs (AMD EPYC).", "HSE06-D3(BJ) single point of a molecule in the DFT code, with a search for lower electronic states, 2 runs (3 to 14 atoms): 16 to 27 s each on 8 vCPUs (AMD EPYC)."]}